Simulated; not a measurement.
{"title": "In in place of Si, by its depth in H-covered Si(001)-2×1, strained by +1.5% in its plane", "sort": "surface segregation", "process": "epitaxy on Si from the vapour, or its doping, pretreatment or contamination", "equation": "In (deep) + Si (shallow) → In (shallow) + Si (deep)", "surface": "H-covered Si(001)-2×1, strained by +1.5% in its plane: rows of dimers, eight to a cell. Each dangling bond bears H.", "series": [{"series": "surface segregation, as the dopant changes (crystal: Si; face: (001)-2×1; cover: H; strain: strained by +1.5% in its plane)", "what_changes": "the dopant", "here": "In"}, {"series": "surface segregation, as the strain changes (dopant: In; crystal: Si; face: (001)-2×1; cover: H)", "what_changes": "the strain", "here": "strained by +1.5% in its plane"}, {"series": "surface segregation, as the cover changes (dopant: In; crystal: Si; face: (001)-2×1; strain: strained by +1.5% in its plane)", "what_changes": "the cover", "here": "H"}], "method": {"slab": "The slab has 14 atomic layers, and was built, before its strain, at the bulk's r²SCAN+rVV10 lattice constants. Its lowest two layers are held, as is the underside's ending of H. The top's reconstruction and cover were chosen, and weren't tested against others. The dopant was relaxed from the lattice's sites. No other form, such as an interstitial, was searched for. For this record DFT relaxed all but the 64 held atoms of the slab's 272 (InSi₂₂₃H₄₈), in a periodic cell of 15.61 by 15.61 Å at 90° (2.44 nm²) that is 32.5 Å high. Any DFT that went into making the slab beforehand, as for its lattice constants, was done in our DFT code, another plane-wave PAW code.", "dft": "Plane-wave PAW DFT in VASP 6.6.1, with a cutoff of 500 eV, the single k-point (0.25, 0.25), Gaussian smearing of 0.02 eV and a dipole correction. Each gas is one molecule in a box, at the same cutoff. The PAW datasets are VASP's H_GW, In_d and Si, whose projectors are applied in real space on slabs. Structures were converged on r²SCAN+rVV10's own forces, to 0.03 eV/Å unless a doubt says otherwise, by our optimiser, in which a learned potential only chooses the next point. Each energy is then a single point from a fresh start, with its total moment held at a whole number. Where a closed shell on a slab had orbitals that polarise easily, or a narrow gap, a start with opposed moments was tried too, and a triplet if that won, if the gap was narrow or, in r²SCAN+rVV10, if one atom had filled and empty levels close together. A molecule with a small gap was tried at other total moments. Other methods began from r²SCAN+rVV10's moments, and on a slab kept an open shell's total. The lowest state is given, and that search can miss a lower one. The values in HSE06-D3(BJ), rev-vdW-DF2 and RPBE are such single points on r²SCAN+rVV10's structures, and not those methods' own minima or saddles. RPBE has no dispersion term, so can put a state that dispersion binds, as it does a large adsorbed molecule, far too high. Short launches in RPBE start each run, seed its spins, and print the charges of r²SCAN+rVV10's orbitals, which they then hold still. Their energies and forces, of which VASP can warn, aren't used.", "search": "Each slab was relaxed by DFT from the built lattice, with no search for rebuilt forms, so a lower form may exist."}, "known_errors": ["This sort of step missed our check against measurements. Against 6 measured segregation enthalpies on Si(001) and Ge(001), r²SCAN+rVV10 was off by 0.29 eV on average (53% of their mean size), and too low in 4. On the same structures the error was 0.30 eV (53%) in HSE06-D3(BJ), 0.26 eV (47%) in rev-vdW-DF2, 0.28 eV (51%) in RPBE. Of 9 differences over 0.3 eV between those cases, r²SCAN+rVV10 had the right sign in 8, and was off by 0.39 eV (72%) on average. The references are all one laboratory's, from growth that may not have reached equilibrium, and no compound was checked. These checks, and any counts of repeated searches, are from calculations in our DFT code, another code. On our DFT code's structures for 81 cases, VASP's barriers and energies differed from that code's by a mean 0.016 eV in r²SCAN+rVV10 (1.4% of their mean size), by 0.009 eV or less in HSE06-D3(BJ) and RPBE (under 1%), and by 0.031 eV in rev-vdW-DF2 (3%). In the 38 quickest of 64 cases that were repeated whole, r²SCAN+rVV10's values differed by a median 0.013 eV (1%). But three of those searches ended with another path or site, and had values up to fourfold, or 1.5 eV, apart.", "In our DFT code, a finer k-mesh moved barriers and reaction energies by under 0.01 eV on average (under 1%), and by 0.17 eV at most.", "Segregation energies can depend more on the k-mesh than that average, where the dopant gives a carrier. A dopant can also give its carrier to the surface's own states, and its energy then needn't have levelled off by the deep reference's layer. Those tests were in our DFT code.", "Energies are electronic ones, extrapolated to no smearing, with no zero-point, thermal or entropy terms and no spin–orbit coupling. They hold for this slab and coverage, and the slab's size wasn't varied for this case."], "doubts": ["Some of these results are doubtful; see the notes after them."], "values": [{"quantity": "segregation energy to the top atomic layer", "definition": "The neutral slab's energy with the In atom there, less that with it in the ninth atomic layer, so it's negative where the shallower site is favoured. There is one In atom to 244 Å² of the face, so neither state is the dilute bulk's. In a covered site the In atom starts bonded to that site's H.", "eV": {"r²SCAN+rVV10": -0.09, "HSE06-D3(BJ)": -0.08, "rev-vdW-DF2": -0.16, "RPBE": -0.22}, "agreement": "The slab's 3 methods with dispersion agree on the sign, and span 0.08 eV. RPBE, without dispersion, has the same sign as r²SCAN+rVV10."}, {"quantity": "segregation energy to the second atomic layer", "definition": "As for the value before, at this site.", "eV": {"r²SCAN+rVV10": -0.16, "HSE06-D3(BJ)": -0.2, "rev-vdW-DF2": -0.16, "RPBE": -0.19}, "agreement": "The slab's 3 methods with dispersion agree on the sign, and span 0.04 eV, or 25% of r²SCAN+rVV10's value. RPBE, without dispersion, has the same sign as r²SCAN+rVV10."}, {"quantity": "segregation energy to the third atomic layer (between the dimer rows)", "definition": "As for the value before, at this site.", "eV": {"r²SCAN+rVV10": -0.34, "HSE06-D3(BJ)": -0.32, "rev-vdW-DF2": -0.33, "RPBE": -0.38}, "agreement": "The slab's 3 methods with dispersion agree on the sign, and span 0.02 eV, or 6% of r²SCAN+rVV10's value. RPBE, without dispersion, has the same sign as r²SCAN+rVV10."}, {"quantity": "segregation energy to the third atomic layer (under a dimer row)", "definition": "As for the value before, at this site.", "eV": {"r²SCAN+rVV10": 0.23, "HSE06-D3(BJ)": 0.24, "rev-vdW-DF2": 0.24, "RPBE": 0.25}, "agreement": "The slab's 3 methods with dispersion agree on the sign, and span 0.01 eV, or 4% of r²SCAN+rVV10's value. RPBE, without dispersion, has the same sign as r²SCAN+rVV10."}, {"quantity": "segregation energy to the fourth atomic layer (between the dimer rows)", "definition": "As for the value before, at this site.", "eV": {"r²SCAN+rVV10": -0.19, "HSE06-D3(BJ)": -0.15, "rev-vdW-DF2": -0.18, "RPBE": -0.18}, "agreement": "The slab's 3 methods with dispersion agree on the sign, and span 0.04 eV, or 21% of r²SCAN+rVV10's value. RPBE, without dispersion, has the same sign as r²SCAN+rVV10."}, {"quantity": "segregation energy to the fourth atomic layer (under a dimer row)", "definition": "As for the value before, at this site.", "eV": {"r²SCAN+rVV10": 0.22, "HSE06-D3(BJ)": 0.19, "rev-vdW-DF2": 0.22, "RPBE": 0.23}, "agreement": "The slab's 3 methods with dispersion agree on the sign, and span 0.03 eV, or 14% of r²SCAN+rVV10's value. RPBE, without dispersion, has the same sign as r²SCAN+rVV10."}, {"quantity": "segregation energy to the sixth atomic layer", "definition": "As for the value before, at this site.", "eV": {"r²SCAN+rVV10": -0.02, "HSE06-D3(BJ)": null, "rev-vdW-DF2": -0.01, "RPBE": 0.0}, "agreement": "The slab's 2 methods with dispersion agree on the sign, and span 0.01 eV."}, {"quantity": "segregation energy to the top atomic layer, with that site's H gone to the gas as ½ H₂", "definition": "The energy of the slab with a bare In atom in its top layer and of half a H₂ molecule, less that of the wholly covered slab with the In atom in the ninth atomic layer.", "eV": {"r²SCAN+rVV10": -0.58, "HSE06-D3(BJ)": -0.73, "rev-vdW-DF2": -0.6, "RPBE": -0.72}, "agreement": "The slab's 3 methods with dispersion agree on the sign, and span 0.15 eV, or 26% of r²SCAN+rVV10's value. RPBE, without dispersion, has the same sign as r²SCAN+rVV10."}], "notes": ["HSE06-D3(BJ) gave no energy for the state “In in the sixth atomic layer”. Its calculation crashed, or ran out of time or memory.", "HSE06-D3(BJ)'s values, and any that build on them, are less sure for the state “In in the top atomic layer”, the state “In in the second atomic layer”, the state “In in the third atomic layer (between the dimer rows)”, the state “In in the third atomic layer (under a dimer row)”, the state “In in the fourth atomic layer (between the dimer rows)”, the state “In in the fourth atomic layer (under a dimer row)” and the state “In in the ninth atomic layer”, where r²SCAN+rVV10's gap is under 0.3 eV, since exact exchange on so few k-points can open a false gap.", "HSE06-D3(BJ)'s exact exchange is on VASP's coarser grid (PRECFOCK = Fast). "], "states": {"about": "All of these are r²SCAN+rVV10's, unless a key names another method. An atom's number is its place in the cell, and a bonded neighbour is any atom within about 1.3 times the sum of the covalent radii, which at a saddle can be a mere contact. An atom's moment is that within its Voronoi cell. A slab's gap and edges are those of the whole thin slab at its k-points, surface states and underside included, so they aren't the material's own. Those points omit Γ, so they can overstate even the slab's gap, and serve only to compare states. Where a molecule has no bound empty level, its LUMO is a state of its box. The dipole is the whole cell's, and is positive where its positive end is on top. Bader's charges are left out where their basins were doubtful, and on a slab with covalent bonds between like atoms, where their signs can mislead. Hirshfeld's are on another scale, and are usually several times smaller. ", "each": [{"state": "In in the top atomic layer", "formula": "InSi₂₂₃H₄₈", "forms_relaxed_by_dft": 1, "bonded_neighbours_Å": {"In11": "H271 1.73, Si12 2.64, Si23 2.68, Si27 2.69"}, "hirshfeld_charges_e": {"In11": 0.17}, "moments_muB": {"cell": 1.0, "Si27": 0.16, "Si23": 0.14}, "gap_eV": {"r²SCAN+rVV10": 0.12, "HSE06-D3(BJ)": 0.33}, "band_edges_from_the_vacuum_eV": {"r²SCAN+rVV10": {"highest_filled": -5.17, "lowest_empty": -5.04}, "HSE06-D3(BJ)": {"highest_filled": -5.36, "lowest_empty": -5.04}}, "dipole_e_Å": -0.09, "positions_Å": "In11 8.57 7.80 24.74; Si12 11.18 7.81 24.39; Si23 7.88 5.83 23.06; Si27 7.89 9.79 23.05; H271 7.84 7.82 26.31"}, {"state": "In in the second atomic layer", "formula": "InSi₂₂₃H₄₈", "forms_relaxed_by_dft": 1, "bonded_neighbours_Å": {"In23": "Si11 2.56, Si7 2.57, Si38 2.58, Si39 2.78"}, "hirshfeld_charges_e": {"In23": 0.12}, "moments_muB": {"cell": 1.0, "Si39": 0.28, "In23": 0.14}, "gap_eV": {"r²SCAN+rVV10": 0.17, "HSE06-D3(BJ)": 0.44}, "band_edges_from_the_vacuum_eV": {"r²SCAN+rVV10": {"highest_filled": -5.11, "lowest_empty": -4.94}, "HSE06-D3(BJ)": {"highest_filled": -5.29, "lowest_empty": -4.85}}, "dipole_e_Å": -0.02, "positions_Å": "Si7 8.68 3.70 24.46; Si11 8.67 8.02 24.47; In23 7.78 5.86 23.41; Si38 5.76 5.86 21.81; Si39 9.86 5.85 21.56"}, {"state": "In in the third atomic layer (between the dimer rows)", "formula": "InSi₂₂₃H₄₈", "forms_relaxed_by_dft": 1, "bonded_neighbours_Å": {"In38": "Si22 2.54, Si23 2.54, Si58 2.62, Si54 2.63"}, "hirshfeld_charges_e": {"In38": 0.1}, "moments_muB": {"cell": 1.0, "Si54": 0.12, "Si58": 0.11}, "gap_eV": {"r²SCAN+rVV10": 0.08, "HSE06-D3(BJ)": 0.24}, "band_edges_from_the_vacuum_eV": {"HSE06-D3(BJ)": {"highest_filled": -5.29, "lowest_empty": -5.05}}, "dipole_e_Å": -0.05, "positions_Å": "Si22 3.62 5.85 23.25; Si23 8.08 5.85 23.25; In38 5.85 5.85 22.03; Si54 5.85 3.81 20.39; Si58 5.85 7.89 20.39"}, {"state": "In in the third atomic layer (under a dimer row)", "formula": "InSi₂₂₃H₄₈", "forms_relaxed_by_dft": 1, "bonded_neighbours_Å": {"In39": "Si55 2.52, Si59 2.53, Si24 2.59, Si23 2.60"}, "hirshfeld_charges_e": {"In39": 0.1}, "moments_muB": {"cell": 1.0}, "gap_eV": {"r²SCAN+rVV10": 0.13, "HSE06-D3(BJ)": 0.33}, "band_edges_from_the_vacuum_eV": {"r²SCAN+rVV10": {"highest_filled": -5.07, "lowest_empty": -4.94}, "HSE06-D3(BJ)": {"highest_filled": -5.27, "lowest_empty": -4.94}}, "dipole_e_Å": -0.02, "positions_Å": "Si23 7.75 5.86 23.24; Si24 11.76 5.86 23.24; In39 9.76 5.85 21.59; Si55 9.75 3.74 20.21; Si59 9.75 7.98 20.21"}, {"state": "In in the fourth atomic layer (between the dimer rows)", "formula": "InSi₂₂₃H₄₈", "forms_relaxed_by_dft": 1, "bonded_neighbours_Å": {"In58": "Si75 2.56, Si74 2.56, Si42 2.56, Si38 2.56"}, "hirshfeld_charges_e": {"In58": 0.08}, "moments_muB": {"cell": 1.0}, "gap_eV": {"r²SCAN+rVV10": 0.04, "HSE06-D3(BJ)": 0.12}, "band_edges_from_the_vacuum_eV": {"HSE06-D3(BJ)": {"highest_filled": -5.26, "lowest_empty": -5.14}}, "dipole_e_Å": -0.06, "positions_Å": "Si38 5.85 5.70 21.99; Si42 5.85 9.90 21.99; In58 5.85 7.80 20.52; Si74 3.83 7.80 18.96; Si75 7.87 7.80 18.96"}, {"state": "In in the fourth atomic layer (under a dimer row)", "formula": "InSi₂₂₃H₄₈", "forms_relaxed_by_dft": 1, "bonded_neighbours_Å": {"In59": "Si76 2.53, Si75 2.53, Si39 2.53, Si43 2.53"}, "hirshfeld_charges_e": {"In59": 0.09}, "moments_muB": {"cell": 1.0, "In59": 0.12}, "gap_eV": {"r²SCAN+rVV10": 0.15, "HSE06-D3(BJ)": 0.36}, "band_edges_from_the_vacuum_eV": {"r²SCAN+rVV10": {"highest_filled": -4.96, "lowest_empty": -4.8}, "HSE06-D3(BJ)": {"highest_filled": -5.19, "lowest_empty": -4.83}}, "dipole_e_Å": 0.09, "positions_Å": "Si39 9.75 5.69 21.63; Si43 9.75 9.92 21.63; In59 9.75 7.80 20.24; Si75 7.56 7.80 18.98; Si76 11.94 7.81 18.98"}, {"state": "In in the sixth atomic layer", "formula": "InSi₂₂₃H₄₈", "forms_relaxed_by_dft": 1, "bonded_neighbours_Å": {"In87": "Si103 2.53, Si71 2.54, Si75 2.54, Si102 2.57"}, "hirshfeld_charges_e": {"In87": 0.08}, "moments_muB": {"cell": 1.0, "Si102": 0.14}, "gap_eV": {"r²SCAN+rVV10": 0.12}, "band_edges_from_the_vacuum_eV": {"r²SCAN+rVV10": {"highest_filled": -4.93, "lowest_empty": -4.81}}, "dipole_e_Å": 0.12, "positions_Å": "Si71 7.71 3.74 19.12; Si75 7.71 7.96 19.12; In87 7.79 5.85 17.71; Si102 5.67 5.85 16.25; Si103 9.89 5.85 16.31"}, {"state": "In in the ninth atomic layer", "formula": "InSi₂₂₃H₄₈", "forms_relaxed_by_dft": 1, "bonded_neighbours_Å": {"In139": "Si123 2.53, Si155 2.54, Si151 2.54, Si122 2.56"}, "hirshfeld_charges_e": {"In139": 0.08}, "moments_muB": {"cell": 1.0}, "gap_eV": {"r²SCAN+rVV10": 0.1, "HSE06-D3(BJ)": 0.27}, "band_edges_from_the_vacuum_eV": {"r²SCAN+rVV10": {"highest_filled": -4.88, "lowest_empty": -4.78}, "HSE06-D3(BJ)": {"highest_filled": -5.12, "lowest_empty": -4.84}}, "dipole_e_Å": 0.22, "positions_Å": "Si122 5.70 7.80 15.06; Si123 9.92 7.80 15.14; In139 7.85 7.80 13.68; Si151 7.80 5.70 12.26; Si155 7.80 9.90 12.26"}, {"state": "In in the top atomic layer, without that site's H", "formula": "InSi₂₂₃H₄₇", "forms_relaxed_by_dft": 1, "bonded_neighbours_Å": {"In11": "Si27 2.54, Si23 2.54, Si12 2.61"}, "hirshfeld_charges_e": {"In11": 0.21}, "gap_eV": {"r²SCAN+rVV10": 1.26, "HSE06-D3(BJ)": 1.67}, "band_edges_from_the_vacuum_eV": {"r²SCAN+rVV10": {"highest_filled": -4.91, "lowest_empty": -3.65}, "HSE06-D3(BJ)": {"highest_filled": -5.11, "lowest_empty": -3.45}}, "dipole_e_Å": 0.3, "positions_Å": "In11 8.68 7.80 24.24; Si12 11.29 7.80 24.37; Si23 7.85 5.69 23.09; Si27 7.85 9.91 23.09"}, {"state": "H₂ in the gas", "formula": "H₂", "bonded_neighbours_Å": {"H1": "H2 0.74"}, "hirshfeld_charges_e": {"H1": 0.0}, "homo_lumo_gap_eV": {"r²SCAN+rVV10": 10.86, "HSE06-D3(BJ)": 11.46}}]}, "notes_on_the_results": {"doubts": ["In the state “In in the fourth atomic layer (between the dimer rows)” the slab has no gap over its k-points, as where a carrier spreads through it, so its total moment is only the one that was imposed. "]}, "run_times": ["r²SCAN+rVV10 relaxation in VASP, with the learned potential PET-MAD choosing the steps, 9 runs (271 to 272 atoms): 2,783 to 9,505 s each on 32 vCPUs (AMD EPYC, Intel Xeon).", "r²SCAN+rVV10 single point in VASP, after a rough start in RPBE, 9 runs (271 to 272 atoms): 2,180 to 9,226 s each on 32 vCPUs (AMD EPYC, Intel Xeon).", "r²SCAN+rVV10 relaxation of a molecule in VASP, with the learned potential PET-MAD choosing the steps (2 atoms): 67 s on 8 vCPUs (AMD EPYC).", "r²SCAN+rVV10 single point of a molecule in VASP, after a rough start in RPBE (2 atoms): 107 s on 8 vCPUs (Intel Xeon).", "rev-vdW-DF2 single point in VASP, after a rough start in RPBE, 9 runs (271 to 272 atoms): 679 to 4,343 s each on 32 vCPUs (AMD EPYC, Intel Xeon).", "RPBE single point in VASP, after a rough start in RPBE, 9 runs (271 to 272 atoms): 852 to 2,331 s each on 32 vCPUs (AMD EPYC, Intel Xeon).", "HSE06-D3(BJ) single point in VASP, after a rough start in RPBE, 8 runs (271 to 272 atoms): 9,077 to 35,367 s each on 32 vCPUs (AMD EPYC, Intel Xeon).", "a single point in VASP, with no result as it passed its time limit, 2 runs: 54,004 s each on 32 vCPUs (AMD EPYC, Intel Xeon).", "rev-vdW-DF2 single point of a molecule in VASP, after a rough start in RPBE (2 atoms): 34 s on 8 vCPUs (AMD EPYC).", "RPBE single point of a molecule in VASP, after a rough start in RPBE (2 atoms): 19 s on 8 vCPUs (AMD EPYC).", "HSE06-D3(BJ) single point of a molecule in VASP, after a rough start in RPBE (2 atoms): 26 s on 8 vCPUs (AMD EPYC)."]}